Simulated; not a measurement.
{"formula": "BaSr2As2", "space_group": "P-3m1", "property": "point defect", "of": {"defect": "O on As's site"}, "method": {"name": "HSE06 supercell at one k-point, with the atoms held where r²SCAN+rVV10 left them after a search in PBEsol, and corrected for its size", "program": "VASP 6.6.1, with our DFT code for the band gap and the permittivities, and pydefect 0.10.1 for the correction"}, "notes": ["Charges from +1 to −1 were calculated, in a supercell of 50 atoms whose images lie 11.9 Å apart. There, at one mean-value k-point, away from Γ, VASP relaxed 13 defect structures with PBEsol, and then, with r²SCAN+rVV10, the best at each charge that the defect held. A relaxation stops, often at its first step in the second functional, once it is predicted to gain under 4 meV more in the first or 8 meV in the second, and that gain is counted. One that runs out of steps may have up to 50 meV left. The size correction (after Kumagai and Oba) uses a static permittivity of 13.6 to 15.8 by axis.", "Only the nearest neighbours are listed, so longer bonds may be left out.", "The remaining notes are on the crystal's structure and ground state.", "The gap in r²SCAN+rVV10 is typically 20 to 30% too narrow, by our tests."], "structure": {"cell": {"a": 5.116, "c": 7.905}, "sites": [["Ba", "1a", 0, 0, 0], ["Sr", "2d", "1/3", "2/3", 0.3496], ["As", "2d", "1/3", "2/3", 0.7591]], "relaxed_in": "r²SCAN+rVV10", "starting_structure": "a calculated one from the Alexandria database"}, "values": {"host_band_gap_eV": 2.02, "stable_charges": [1, 0], "transition_levels": [{"charges": "+1/0", "above_valence_band_eV": 1.58, "below_conduction_band_eV": 0.45}]}, "ground_state": {"method": "r²SCAN+rVV10", "program": "our DFT code", "energy_above_hull_meV_per_atom": 2, "magnetic_order": "none"}, "notes_on_the_results": {"notes": ["VASP then ran HSE06 on three of the defect's structures and on the perfect cell, with the atoms held. Those are the states that were stable in r²SCAN or might become so, and the hybrid hasn't tested any other charge. The valence-band top is the perfect cell's highest level, moved by r²SCAN's step from its k-point to the true top, and the gap of 2.0 eV is HSE06's by our DFT code.", "As the Fermi level rises through the gap, the defect's charge goes from +1 to 0. (+1/0) lies 1.58 eV above the valence-band top and 0.45 eV below the conduction-band bottom. No negative state was found to be stable in the gap (though the crossing (0/−1) lies only 0.09 eV inside the conduction band).", "Counting from the valence-band top, the study from r²SCAN+rVV10's energies, in the same gap, has (+1/0) at 1.50 eV.", "At a charge of +1, it has 4 Sr at 2.45 to 2.50 Å, where As had 4 Sr at 3.08 to 3.24 Å and 3 Ba at 3.51 Å (of which 3 Ba are now 4.63 to 4.72 Å away), and lies 1.3 Å off the site. At a charge of 0, with one unpaired electron and 70% of the atoms' spin on three Ba, one O and three Sr, it has 4 Sr at 2.40 Å, where As had 4 Sr at 3.08 to 3.24 Å and 3 Ba at 3.51 Å (of which 3 Ba are now 4.83 to 4.93 Å away), and lies 1.7 Å off the site, and 3 Sr atoms have moved 0.7 to 0.9 Å off their sites."], "on_the_method": {"known_error": "Twenty donors' levels were 0.13 eV from measured ones on average, but the eight deeper than 0.1 eV were 0.3 off and the worst 1.2."}}, "run_times": {"this_property": ["Our DFT code, r²SCAN single point, 2 runs (5 atoms): 7 s (75 k-points) and 9 s (288 k-points) on 4 vCPUs (AMD EPYC).", "Our DFT code, r²SCAN single point with band energies, 4 runs (5 atoms, 75 k-points): from 8 s (bands at 21 k-points) to 12 s (bands at 61 k-points) on 4 vCPUs (AMD EPYC), summing to 38 s.", "Our DFT code, HSE06 single point with band energies (5 atoms, 75 k-points, bands at 3 k-points): 32 s on 16 vCPUs (AMD EPYC).", "Our DFT code, r²SCAN single point with band energies (5 atoms, 144 k-points, bands at 4 k-points): 6 s on 4 vCPUs (AMD EPYC).", "Our DFT code, r²SCAN DFPT Γ-point phonons, permittivity and Born charges with their ground state (5 atoms, 108 k-points, further k-points of its own for the field's response): 24 s on 16 vCPUs (AMD EPYC).", "pydefect, finite-size charge corrections, 14 runs: 2 to 4 s each on 4 vCPUs, summing to 39 s.", "Its runs, timed or not, include those on the perfect crystal, and the semilocal search for the defect's structures."]}}